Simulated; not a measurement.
{"formula": "Rb3Nb2Br9", "space_group": "P6_3/mmc", "property": "effective masses", "method": {"name": "r²SCAN+rVV10 without spin–orbit coupling or phonons, as the bare bands' conductivity masses, averaged over each edge's carriers at 300 K", "program": "The DFT code and BoltzTraP2 26.3.1", "known_error": "We have no test on magnets or on bands as narrow as its electrons' and holes', whose masses depend strongly on the functional, and whose real carriers often hop as small polarons."}, "notes": ["A carrier's mass is the harmonic mean over directions.", "The distance to the next band is the least at one k-point, among the states within 0.1 eV of the edge.", "The masses are averaged over magnetic domains.", "Spin–orbit coupling splits a degenerate valence top, and can make the holes' density-of-states mass lighter.", "The moments are held in their order, which a real crystal may have lost at 300 K. Another order, even of nearly the same energy, can halve or double a heavy mass.", "Values are capped at 50 mₑ. A heavier mass is only rough, and the interpolation's noise can make it far too light.", "The remaining notes are on the crystal's structure and ground state.", "Without a U, the gap in r²SCAN+rVV10 of a compound with moments on an open d shell can be several times too narrow.", "r²SCAN+rVV10 can choose the wrong magnetic order, or give one to a crystal that really has none."], "values": {"electron_mass_mₑ": 16, "electron_masses_by_direction_mₑ": {"in the ab plane": 26, "along c": 9.1}, "electron_density_of_states_mass_mₑ": 9.0, "effective_density_of_conduction_states_at_300_K_per_cm3": 6.8e+20, "distance_to_the_next_conduction_band_of_its_spin_eV": 0.0, "hole_mass_mₑ": 3.2, "hole_masses_by_direction_mₑ": {"in the ab plane": 2.1, "along c": "over 50"}, "hole_density_of_states_mass_mₑ": 4.7, "effective_density_of_valence_states_at_300_K_per_cm3": 2.6e+20, "distance_to_the_next_valence_band_of_its_spin_eV": 0.0}, "structure": {"cell": {"a": 7.578, "c": 17.659}, "sites": [["Rb", "2b", 0, 0, 0.25], ["Rb", "4f", "1/3", "2/3", 0.0706], ["Nb", "4f", "1/3", "2/3", 0.6741], ["Br", "6h", 0.4903, 0.9806, 0.25], ["Br", "12k", 0.17, 0.34, 0.5908]], "relaxed_in": "r²SCAN+rVV10", "starting_structure": "a measured one from the Crystallography Open Database"}, "ground_state": {"method": "r²SCAN+rVV10", "program": "dft", "energy_above_hull_meV_per_atom": 0, "magnetic_order": "antiferromagnetic"}, "notes_on_the_results": {"notes": ["Holes: 2.15 mₑ in the ab plane and 87 along c, with a harmonic mean of 3.18. Their density-of-states mass, with all bands and valleys, is 4.72 mₑ. Two bands of one spin meet at the edge, to within 5 meV.", "The magnetic cell is twice as large as the crystal's primitive cell. That folds the bands, so the next band can be the same one, brought from another wavevector."]}, "run_times": {"this_property": ["r²SCAN+rVV10 single point with band energies, 7 runs (56 atoms, 54 k-points, spin-polarised): from 1.8 min (bands at 12 k-points) to 8.6 min (bands at 160 k-points) on 16 vCPUs (AMD EPYC), summing to 41 min.", "BoltzTraP2, band interpolation and Boltzmann transport (56 atoms, 24 bands, 118 irreducible k-points): 4 s on 4 vCPUs (Intel Xeon).", "Together these used 11 vCPU-hours."]}}